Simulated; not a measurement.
{"formula": "CmOCl", "space_group": "P4/nmm", "property": "band gap", "method": {"name": "HSE06, without phonons or spin–orbit coupling, but for the values that name the coupling", "program": "dft", "known_error": "We have no test on such magnets, and in our tests on four magnetic dioxides of actinides HSE06 missed the measured gap by 0.3 eV on average."}, "notes": ["Whether the gap is direct is judged in the zone of the magnetic cell, which is twice as large as the crystal's primitive cell and folds its bands.", "That is with the moments along c, and is only an estimate, since a magnet's band edges may be other states in the two methods.", "The remaining notes are on the crystal's structure and ground state.", "Nearly all the compounds of Cm from which the hull is built are copies of like elements' compounds, so a missing competing phase is likelier than usual.", "r²SCAN can choose the wrong magnetic order, or give one to a crystal that really has none."], "structure": {"origin_choice": 2, "cell": {"a": 3.99, "c": 6.816}, "sites": [["Cm", "2c", 0.25, 0.25, 0.1748], ["O", "2a", 0.75, 0.25, 0], ["Cl", "2c", 0.25, 0.25, 0.6301]], "relaxed_in": "r²SCAN", "starting_structure": "a guess, made by putting other elements into another crystal's structure, with its cell estimated from like compounds, by learned potentials and a fit to DFT's volumes"}, "values": {"band_gap_eV": 5.33, "gap_type": "indirect", "least_direct_gap_eV": 5.64, "band_gap_with_spin_orbit_eV": 5.04}, "ground_state": {"method": "r²SCAN", "program": "dft", "energy_above_hull_meV_per_atom": 0, "band_gap_eV": 3.52, "band_gap_with_spin_orbit_eV": 3.23, "magnetic_order": "antiferromagnetic"}, "notes_on_the_results": {"notes": ["The gap with spin–orbit coupling is HSE06's, less the 0.29 eV that the coupling takes from the gap in r²SCAN on this structure.", "The remaining notes are on the crystal's structure and ground state.", "Rough estimates put some other structures of this formula higher. They rest partly on a stored DFT result in the DFT code's r²SCAN+rVV10, shifted by a fit to the scale of the DFT code's r²SCAN, and partly on a structure that a learned potential relaxed, and DFT didn't."]}, "run_times": {"this_property": ["HSE06 single point with band energies (12 atoms, 36 k-points, bands at 5 k-points, spin-polarised): 2.4 min on 16 vCPUs (Intel Xeon)."]}}